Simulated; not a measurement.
{"formula": "Ti3VS8", "space_group": "R-3m", "property": "one free layer's structure and bands, and the energy to peel it off the crystal", "method": {"name": "r²SCAN+rVV10", "program": "dft", "known_error": "Layers with moments or a Hubbard U are all but untested against measurement, and in our tests of r²SCAN+rVV10 on others its exfoliation energies lay within the wide scatter of measurements for three crystals and 35% under the one measurement for a fourth, and of gapless layers only graphene has been compared, whose work function it put 0.3 eV too low."}, "notes": ["The layer's values leave out spin–orbit coupling.", "The free layer keeps the order of spins that it has within the crystal, though the crystal as a whole is antiferromagnetic, and no other was tried.", "r²SCAN can give a metal moments that the real one lacks, so the layer's may be false, and so may the bands that it has with them.", "The shortest contact between the crystal's layers is S–S.", "The layer was relaxed with about 14 Å of vacuum between its images, keeping its symmetry, and wasn't tested for distortions or unstable vibrations. Its cell is converged to about 0.3% by its stress, with any steps made between relaxations in fixed cells.", "The space group and the ground state are the bulk crystal's, as are the sizes of the errors in the later notes, though their warnings about the method hold for the layer too.", "The remaining notes are on the crystal's structure and ground state.", "Without a U, r²SCAN+rVV10 can turn an insulating sulfide or selenide with moments into a metal, as r²SCAN did GaV₄S₈ in our tests, though most such metals had no gap in HSE06 either.", "r²SCAN+rVV10 can give a metal moments that are too large, or that the real one lacks, and can choose the wrong order."], "caution": "Some of these results are doubtful; see the notes after them.", "structure": {"free_layer": {"layer_group_in_its_standard_setting": "p-3m1", "cell": {"a": 6.733, "b": 6.733, "gamma": 120.0}, "columns": ["element", "x", "y", "height_Å", "moment_within_its_sphere_μB"], "atoms": [["Ti", 0.0, 0.5, 0.0, 0.06], ["Ti", 0.5, 0.0, 0.0, 0.06], ["Ti", 0.5, 0.5, 0.0, 0.06], ["V", 0.0, 0.0, 0.0, 1.02], ["S", 0.3333, 0.6667, -1.428, -0.03], ["S", 0.329, 0.1645, -1.413, -0.04], ["S", 0.8355, 0.1645, -1.413, -0.04], ["S", 0.8355, 0.671, -1.413, -0.04], ["S", 0.1645, 0.329, 1.413, -0.04], ["S", 0.1645, 0.8355, 1.413, -0.04], ["S", 0.671, 0.8355, 1.413, -0.04], ["S", 0.6667, 0.3333, 1.428, -0.03]], "relaxed_in": "r²SCAN+rVV10"}, "bulk_crystal": {"cell": {"a": 6.733, "c": 17.822}, "sites": [["Ti", "9d", 0.5, 0, 0.5], ["V", "3b", 0, 0, 0.5], ["S", "6c", 0, 0, 0.2468], ["S", "18h", 0.1645, 0.8355, 0.5793]], "relaxed_in": "r²SCAN+rVV10", "starting_structure": "a calculated one from the Alexandria database"}}, "values": {"exfoliation_energy_meV_per_Å2": 19.2, "exfoliation_energy_meV_per_atom": 63, "exfoliation_energy_from_a_better_stacking_meV_per_Å2": 22.1, "layer_band_gap_eV": 0.0, "layer_states_at_fermi_level_per_eV_per_atom": 0.29, "layer_work_function_eV": 6.05, "layer_magnetic_order": "ferromagnetic", "layer_net_moment_μB_per_formula_unit": 1.05, "layer_thickness_between_outermost_nuclei_Å": 2.86, "layer_strain_when_freed_percent": 0.0, "layer_spacing_in_the_crystal_Å": 5.94, "shortest_contact_between_layers_Å": 3.64}, "ground_state": {"method": "r²SCAN+rVV10", "program": "dft", "energy_above_hull_meV_per_atom": 36, "magnetic_order": "antiferromagnetic", "kind_of_order_is_decided_in_this_method": false}, "notes_on_the_results": {"notes": ["By an estimate from runs of rigid layers, the crystal would gain 2.9 meV/Å² by sliding its layers to another stacking.", "The remaining notes are on the crystal's structure and ground state.", "The crystal's relaxation began in space group C2/m with 12 atoms in the primitive cell, and ended within 0.03 Å of the higher symmetry of space group R-3m.", "The magnetic order is undecided, since the lowest states are too close to rank with confidence."]}, "run_times": {"this_property": ["r²SCAN+rVV10 single point, 10 runs (spin-polarised): from 9 s (12 atoms, 81 k-points, cell with vacuum) to 8.4 min (24 atoms, 486 k-points) on 16 vCPUs (AMD EPYC), summing to 52 min.", "r²SCAN+rVV10 relaxation in a fixed cell, 2 runs (12 atoms, 81 k-points, spin-polarised, cell with vacuum): 10 s (2 steps) and 17 s (4 steps) on 16 vCPUs (AMD EPYC).", "r²SCAN+rVV10 single point with band energies, 2 runs (12 atoms, 81 k-points, spin-polarised, cell with vacuum): 11 s (bands at 8 k-points) and 19 s (bands at 57 k-points) on 16 vCPUs (AMD EPYC).", "Together these used 14 vCPU-hours."]}}